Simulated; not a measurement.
{"material": "amorphous Al₀.₈Zr₀.₂O₁.₆ on 4H-SiC", "family": "amorphous insulators on GaN and silicon carbide", "design": {"channel": "4H-SiC", "host": "Al", "guest": "Zr", "share": 0.2, "nitrogen": 0}, "what": "one cell of amorphous Al₀.₈Zr₀.₂O₁.₆", "formula": "Al36Zr9O72", "method": "Quenched from the melt with the learned potential PET-MAD, which also gave the vibrations, and relaxed with its cell in r²SCAN (our DFT code). The gap with vibrations is from one snapshot, so its difference from the gap at rest is noisy. A gap is at Γ. It passes over one filled level for every 20 anions, and up to as many empty ones that are spread over fewer than ten atoms. The number of empty levels that are passed over is 3 in r²SCAN, 3 in HSE06, and in dielectric-dependent PBE0 3 at rest and 2 in the snapshot. So those four gaps may not all end on the same level. With 2 empty levels passed over in each, and the same filled ones, the gaps would be 4.51, 5.69, 7.27 and 7.13 eV. Our DFT code is version 0.2.0, and VASP is version 6.6.1, in our patched build r10. PET-MAD gives forces in two ways, as the gradient of its energy and by a quicker direct prediction, which needn't agree with it. This cell was quenched with the gradient, and the glasses in the method's own check against measurements with the direct forces. The optical permittivity is from r²SCAN in VASP.", "check_against_measurements": {"summary": "Barriers for holes were compared with 18 photoemission values from three groups, mostly of simple oxides on GaN. A change of insulator within one group's values was 0.63 eV off, against 1.03 eV for predicting no change, but among the metal oxides alone it was hardly better than predicting no change. Barriers for electrons failed the same check (1.6 eV off, no better than no change), and oxynitrides, the interface's own dipole and the other properties are unchecked.", "properties": {"barrier for holes": {"bar": "missed, with an error in a change of 0.63 eV, where 0.5 was allowed and predicting no change gives 1.03", "least_change_taken_as_resolved": "0.65 eV"}}, "failed": {"barrier for electrons": "an error in a change of 1.63 eV, against a bar of 0.50 and 1.60 for predicting no change"}}, "known_limit": "Against 12 measured cases on GaN and SiC, ten of this method's conduction edges were within about 0.8 eV, as often high as low. MgO's was about 3 eV too low, and that of an oxide of Al and Ti 1.5 eV too high. So a change in the barrier for electrons between insulators was no better than predicting none.", "caveats": ["By our own rule, a cell is partly crystallised if its cations' strongest Bragg peak is over half a perfect crystal's. Glassy ones have 0.15 to 0.4 of it, and some lie between.", "The hybrid's gaps of these glasses can miss those of real films by about 2 eV either way. Silica's is 9.9 eV against a measured 8.9 (Afanas'ev and Stesmans, 2000), and MgO's barriers on GaN are 2.3 eV for holes and 0.1 for electrons, against a measured 1.2 and 2.8 (Supardan and colleagues, 2019)."], "quench_ps": 14.1, "partly_crystallised": false, "density_g_cm3": 3.496, "optical_permittivity_zz": 3.029, "gap_ev": {"r2scan": 4.742, "hse06": 5.897, "dielectric_dependent_pbe0": 7.463, "dielectric_dependent_pbe0_with_vibrations": 7.135}, "cations": {"Al": {"anions_around": 4.417, "median_bond_angstrom": 1.797}, "Zr": {"anions_around": 6.444, "median_bond_angstrom": 2.142}}, "largest_force_left_ev_angstrom": 0.037, "structure_from_learned_potential": {"lattice_angstrom": [[11.181, 0.0, 0.0], [0.0, 11.181, 0.0], [0.0, 0.0, 11.181]], "sites_fractional": [["Al", 0.8942, 0.3367, 0.3614], ["O", 0.4097, 0.3859, 0.7854], ["Al", 0.3078, 0.4058, 0.9084], ["O", 0.7654, 0.5473, 0.7337], ["O", 0.8201, 0.7332, 0.8455], ["O", 0.7246, 0.0637, 0.7464], ["O", 0.1307, 0.0112, 0.9985], ["Al", 0.7198, 0.4626, 0.8651], ["O", 0.4643, 0.1127, 0.3367], ["Al", 0.6386, 0.744, 0.1785], ["O", 0.1421, 0.2714, 0.6473], ["O", 0.0446, 0.6256, 0.778], ["O", 0.5544, 0.6383, 0.6759], ["O", 0.0446, 0.3546, 0.3093], ["Al", 0.9174, 0.2851, 0.9856], ["O", 0.9737, 0.2959, 0.4999], ["O", 0.0875, 0.4879, 0.5929], ["O", 0.8095, 0.4226, 0.9849], ["O", 0.8089, 0.3993, 0.2318], ["O", 0.9014, 0.6235, 0.1017], ["O", 0.0678, 0.8756, 0.6956], ["O", 0.3858, 0.1882, 0.6381], ["O", 0.0142, 0.7706, 0.2799], ["O", 0.5233, 0.8442, 0.2613], ["O", 0.4192, 0.6359, 0.5059], ["Al", 0.6708, 0.675, 0.7818], ["Zr", 0.3342, 0.8059, 0.5291], ["O", 0.5272, 0.8447, 0.5144], ["Al", 0.7597, 0.8588, 0.9211], ["Al", 0.0426, 0.5684, 0.0582], ["Zr", 0.4402, 0.2794, 0.4793], ["O", 0.3345, 0.8973, 0.671], ["Al", 0.6619, 0.1924, 0.8259], ["O", 0.2139, 0.0712, 0.7741], ["O", 0.6174, 0.5808, 0.9063], ["O", 0.1445, 0.0285, 0.2808], ["Al", 0.977, 0.0036, 0.0453], ["Al", 0.1621, 0.1384, 0.9087], ["O", 0.7969, 0.2062, 0.9038], ["O", 0.933, 0.3729, 0.7426], ["O", 0.0157, 0.1931, 0.8881], ["Al", 0.5776, 0.6897, 0.5221], ["Al", 0.0066, 0.983, 0.5871], ["O", 0.6773, 0.0886, 0.1958], ["Al", 0.1713, 0.6874, 0.2809], ["O", 0.0305, 0.4034, 0.0495], ["O", 0.5414, 0.3116, 0.1615], ["O", 0.3378, 0.6566, 0.2861], ["Al", 0.5111, 0.9589, 0.3836], ["O", 0.2405, 0.8047, 0.1561], ["Al", 0.1226, 0.399, 0.184], ["O", 0.1433, 0.656, 0.9838], ["O", 0.5197, 0.1502, 0.8567], ["Al", 0.7237, 0.166, 0.4535], ["Al", 0.1308, 0.6284, 0.5338], ["Al", 0.8789, 0.0993, 0.8202], ["Al", 0.4049, 0.3851, 0.1673], ["Al", 0.0312, 0.9312, 0.2973], ["Al", 0.9814, 0.2563, 0.6493], ["O", 0.3287, 0.421, 0.5275], ["O", 0.3973, 0.4687, 0.0291], ["Al", 0.0588, 0.4676, 0.7446], ["Al", 0.473, 0.6004, 0.9725], ["Al", 0.1553, 0.8208, 0.0197], ["O", 0.9589, 0.939, 0.4379], ["O", 0.9242, 0.1636, 0.0962], ["O", 0.1876, 0.5395, 0.4057], ["O", 0.2227, 0.8147, 0.8743], ["O", 0.8564, 0.902, 0.6216], ["O", 0.9724, 0.685, 0.5386], ["O", 0.1235, 0.5597, 0.1924], ["O", 0.6231, 0.6061, 0.4005], ["O", 0.6586, 0.3457, 0.784], ["O", 0.8408, 0.1822, 0.3484], ["O", 0.9568, 0.1043, 0.6791], ["O", 0.8704, 0.9752, 0.9192], ["O", 0.6417, 0.8391, 0.8023], ["Al", 0.4047, 0.2254, 0.7959], ["O", 0.6148, 0.2659, 0.3859], ["Zr", 0.7235, 0.4047, 0.6144], ["Zr", 0.6761, 0.9282, 0.6392], ["Zr", 0.144, 0.362, 0.4712], ["O", 0.4414, 0.4332, 0.323], ["O", 0.7579, 0.2336, 0.5891], ["Zr", 0.8589, 0.7853, 0.4406], ["Zr", 0.645, 0.4562, 0.3195], ["O", 0.2652, 0.2128, 0.4394], ["O", 0.2608, 0.3358, 0.1788], ["O", 0.0003, 0.838, 0.0508], ["O", 0.7388, 0.8122, 0.0689], ["O", 0.9092, 0.9684, 0.1984], ["O", 0.6524, 0.0245, 0.4725], ["O", 0.2821, 0.2463, 0.9084], ["O", 0.1812, 0.7553, 0.4418], ["O", 0.3487, 0.9439, 0.411], ["Al", 0.8893, 0.7803, 0.1547], ["Al", 0.2301, 0.1438, 0.6303], ["O", 0.1867, 0.4733, 0.8375], ["O", 0.7762, 0.7667, 0.2817], ["Zr", 0.9374, 0.7449, 0.713], ["O", 0.5483, 0.4064, 0.5678], ["Al", 0.2108, 0.9147, 0.7595], ["O", 0.7875, 0.4333, 0.4458], ["Al", 0.8282, 0.1082, 0.2084], ["Al", 0.3499, 0.5423, 0.3963], ["Al", 0.7983, 0.5065, 0.118], ["Al", 0.3925, 0.7698, 0.1929], ["O", 0.3719, 0.6139, 0.8492], ["O", 0.6648, 0.5756, 0.1701], ["O", 0.2466, 0.6537, 0.6563], ["O", 0.155, 0.0381, 0.5376], ["Al", 0.2088, 0.6495, 0.836], ["Zr", 0.4038, 0.5334, 0.6743], ["O", 0.4912, 0.7127, 0.0823], ["Al", 0.5699, 0.1846, 0.2436], ["Al", 0.2391, 0.0589, 0.3946], ["O", 0.7252, 0.7476, 0.5658]]}, "structure_after_r2scan": {"lattice_angstrom": [[10.848, -0.279, -0.25], [-0.279, 11.229, -0.243], [-0.25, -0.243, 11.499]], "sites_fractional": [["Al", 0.9006, 0.3295, 0.3696], ["O", 0.4023, 0.399, 0.7951], ["Al", 0.2949, 0.4111, 0.908], ["O", 0.7685, 0.5297, 0.7543], ["O", 0.8383, 0.7339, 0.8481], ["O", 0.716, 0.068, 0.7445], ["O", 0.1325, 0.0195, 0.0091], ["Al", 0.7034, 0.4535, 0.8744], ["O", 0.4322, 0.0769, 0.2623], ["Al", 0.6425, 0.7418, 0.1715], ["O", 0.1638, 0.2636, 0.6487], ["O", 0.0464, 0.6245, 0.7598], ["O", 0.5425, 0.626, 0.6944], ["O", 0.0483, 0.353, 0.3159], ["Al", 0.9152, 0.2867, 0.9978], ["O", 0.9911, 0.2642, 0.492], ["O", 0.0976, 0.4771, 0.5816], ["O", 0.7901, 0.4178, 0.9992], ["O", 0.8031, 0.4117, 0.2508], ["O", 0.8913, 0.6243, 0.1095], ["O", 0.0572, 0.8719, 0.6923], ["O", 0.3982, 0.1851, 0.6606], ["O", 0.0272, 0.7914, 0.263], ["O", 0.5334, 0.836, 0.2515], ["O", 0.4287, 0.6297, 0.4982], ["Al", 0.6814, 0.6673, 0.7841], ["Zr", 0.3483, 0.8084, 0.5276], ["O", 0.5461, 0.8205, 0.5499], ["Al", 0.7764, 0.8526, 0.9283], ["Al", 0.0323, 0.5708, 0.0704], ["Zr", 0.4719, 0.2835, 0.5228], ["O", 0.3341, 0.898, 0.6707], ["Al", 0.655, 0.1877, 0.8277], ["O", 0.2147, 0.0649, 0.7864], ["O", 0.6156, 0.5799, 0.9081], ["O", 0.1541, 0.0353, 0.2916], ["Al", 0.9739, 0.0146, 0.0533], ["Al", 0.1653, 0.1376, 0.9154], ["O", 0.7988, 0.2166, 0.8978], ["O", 0.9307, 0.3593, 0.708], ["O", 0.0185, 0.1973, 0.8987], ["Al", 0.5883, 0.6613, 0.5482], ["Al", 0.0009, 0.9776, 0.5857], ["O", 0.6598, 0.0883, 0.1883], ["Al", 0.1731, 0.7187, 0.2668], ["O", 0.0235, 0.4084, 0.0645], ["O", 0.5213, 0.3044, 0.1347], ["O", 0.337, 0.6724, 0.2731], ["Al", 0.5183, 0.9654, 0.3392], ["O", 0.2461, 0.8191, 0.1457], ["Al", 0.1213, 0.415, 0.2009], ["O", 0.1235, 0.663, 0.9924], ["O", 0.5151, 0.1577, 0.8803], ["Al", 0.6925, 0.1621, 0.4305], ["Al", 0.1336, 0.617, 0.513], ["Al", 0.8806, 0.1063, 0.823], ["Al", 0.4081, 0.4007, 0.1595], ["Al", 0.0275, 0.9462, 0.3088], ["Al", 0.003, 0.2387, 0.6384], ["O", 0.3487, 0.4038, 0.5575], ["O", 0.3876, 0.4815, 0.0269], ["Al", 0.055, 0.469, 0.7257], ["Al", 0.4685, 0.6041, 0.9633], ["Al", 0.1465, 0.84, 0.0183], ["O", 0.9498, 0.9288, 0.4375], ["O", 0.9137, 0.1696, 0.101], ["O", 0.2122, 0.5116, 0.409], ["O", 0.2066, 0.8179, 0.8755], ["O", 0.8442, 0.8948, 0.6074], ["O", 0.9692, 0.6762, 0.5207], ["O", 0.1161, 0.5743, 0.2054], ["O", 0.6795, 0.6355, 0.4237], ["O", 0.6458, 0.3357, 0.776], ["O", 0.8227, 0.1855, 0.3457], ["O", 0.9502, 0.1002, 0.6821], ["O", 0.8677, 0.9876, 0.9216], ["O", 0.6498, 0.8333, 0.8153], ["Al", 0.4091, 0.2396, 0.8128], ["O", 0.5799, 0.2566, 0.3637], ["Zr", 0.7456, 0.3932, 0.6259], ["Zr", 0.6702, 0.9116, 0.66], ["Zr", 0.1687, 0.3418, 0.4712], ["O", 0.4626, 0.4673, 0.3032], ["O", 0.6667, 0.2289, 0.5698], ["Zr", 0.8369, 0.7699, 0.4419], ["Zr", 0.6551, 0.469, 0.3472], ["O", 0.3103, 0.2095, 0.4336], ["O", 0.26, 0.3555, 0.1866], ["O", 0.988, 0.8489, 0.046], ["O", 0.7423, 0.8085, 0.0673], ["O", 0.9096, 0.9814, 0.2008], ["O", 0.638, 0.0152, 0.4394], ["O", 0.2822, 0.2541, 0.9153], ["O", 0.1905, 0.7415, 0.428], ["O", 0.3749, 0.9451, 0.4157], ["Al", 0.8924, 0.7856, 0.1549], ["Al", 0.2406, 0.1274, 0.6453], ["O", 0.168, 0.473, 0.8404], ["O", 0.7836, 0.7751, 0.2751], ["Zr", 0.9274, 0.7366, 0.7], ["O", 0.588, 0.4459, 0.5342], ["Al", 0.2085, 0.9083, 0.757], ["O", 0.8077, 0.4149, 0.4641], ["Al", 0.8165, 0.1094, 0.2067], ["Al", 0.3599, 0.5603, 0.3702], ["Al", 0.7834, 0.505, 0.1307], ["Al", 0.3961, 0.7714, 0.175], ["O", 0.3528, 0.6252, 0.8526], ["O", 0.6564, 0.5776, 0.187], ["O", 0.2485, 0.6624, 0.6329], ["O", 0.15, 0.0338, 0.5522], ["Al", 0.1887, 0.6521, 0.8562], ["Zr", 0.3777, 0.5443, 0.6785], ["O", 0.4937, 0.7158, 0.0716], ["Al", 0.5432, 0.1833, 0.2142], ["Al", 0.2975, 0.0691, 0.3498], ["O", 0.7377, 0.7127, 0.6285]]}, "run_times": ["r²SCAN and HSE06 on the channel's crystal in our DFT code (8 atoms): 8 s on 16 vCPUs (Intel Xeon).", "melt and quench of the insulator on the channel with PET-MAD, 10 runs (284 atoms): 899 to 1,147 s each on 16 vCPUs (AMD EPYC, Intel Xeon).", "r²SCAN relaxation of the stack in our DFT code, 10 runs (380 atoms): 129 to 370 s each on 16 vCPUs (AMD EPYC, Intel Xeon).", "melt, quench and vibrations of the glass with PET-MAD, on its energy's gradient, 6 runs (117 atoms): 4,792 to 5,523 s each on 4 vCPUs (AMD EPYC).", "r²SCAN relaxation of the glass in our DFT code, 6 runs (117 atoms): 91 to 323 s each on 16 vCPUs (AMD EPYC, Intel Xeon).", "levels of the glass in our DFT code, once with HSE06 and twice with dielectric-dependent PBE0, 6 runs (117 atoms): 148 to 467 s each on 16 vCPUs (AMD EPYC, Intel Xeon)."]}